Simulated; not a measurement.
{"formula": "BaCrCoP2", "space_group": "I-4m2", "property": "magnetic moments under pressure", "method": {"name": "r²SCAN, from cells of slightly less and more volume with the shape and atoms relaxed, at 0 K", "program": "dft", "known_error": "In our tests of r²SCAN on three strongly magnetic metals, the net moment's fall with pressure was within 12% of the measured one in two of them, but three times too small in YFe₂, and in 29 crystals whose d ln m/d ln V was 1 or more, another meta-GGA found no magnetic order in half, and typically differed by a factor of two in the rest."}, "notes": ["The remaining notes are on the crystal's structure and ground state.", "r²SCAN can give a metal moments that are too large, or that the real one lacks, and can choose the wrong order."], "caution": "The crystal's structure or ground state is in some doubt; see the notes after the results.", "values": {"log_moment_slope_with_log_volume": 2.11, "hydrostatic_bulk_modulus_GPa": 64.6}, "structure": {"cell": {"a": 3.908, "c": 12.622}, "sites": [["Ba", "2a", 0, 0, 0], ["Cr", "2c", 0, 0.5, 0.25], ["Co", "2d", 0, 0.5, 0.75], ["P", "4e", 0, 0, 0.3455]], "relaxed_in": "r²SCAN", "starting_structure": "a guess, made by putting other elements into another crystal's structure, and relaxing or resizing it with learned potentials"}, "ground_state": {"method": "r²SCAN", "program": "dft", "energy_above_hull_meV_per_atom": 0, "magnetic_order": "ferrimagnetic", "kind_of_order_is_decided_in_this_method": false}, "notes_on_the_results": {"notes": ["With 2% less and more volume (steps of 0.02 in ln V), and the shape and atoms relaxed, in the same magnetic order, the pressure changes by +1.33 and −1.25 GPa, which is a bulk modulus of 64.6 GPa. Each 1% of volume changes a by 0.30% and c by 0.39%.", "The integral of the spin density's size, which is 0.93 μB per atom, changes by −4.47% when squeezed and by +3.97% when stretched, so d ln m/d ln V is 2.11. The net moment changes by +0.066 and −0.048 μB per formula unit.", "The remaining notes are on the crystal's structure and ground state.", "The magnetic order is undecided, since the lowest states are too close to rank with confidence."]}, "run_times": {"this_property": ["r²SCAN relaxation in a fixed cell, 5 runs (5 atoms, 972 k-points, spin-polarised): from 15 s to 22 s (both of those: 1 step) on 16 vCPUs (AMD EPYC), summing to 91 s."]}}